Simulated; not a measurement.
{"formula": "K3AcPu2O9", "space_group": "P3m1", "property": "effective masses", "method": {"name": "r²SCAN without spin–orbit coupling or phonons, as the bare bands' conductivity masses, averaged over each edge's carriers at 300 K", "program": "The DFT code and BoltzTraP2 26.3.1"}, "notes": ["A carrier's mass is the harmonic mean over directions.", "The distance to the next band is the least at one k-point, among the states within 0.1 eV of the edge.", "A density-of-states mass is that of one band with both spins which would hold as many carriers.", "The moments are held in their order, which a real crystal may have lost at 300 K. Another order, even of nearly the same energy, can halve or double a heavy mass.", "Values are capped at 50 mₑ. A heavier mass is only rough, and the interpolation's noise can make it far too light.", "In reality an actinide's 5f bands are much changed by spin–orbit coupling and by correlation, which are left out, so the figures for any edge that is made of them are only a rough guide.", "The remaining notes are on the crystal's structure and ground state.", "A partly filled 5f shell has several states in r²SCAN, and a calculation can end in one that is up to 0.1 eV per atom above the lowest, with another gap and another ranking of the magnetic orders. An order of the 5f electrons can distort a crystal far more here than it really does: in our tests it strained a cubic one by 3.5%.", "r²SCAN puts the filled 5f levels of plutonium too high and the empty ones too low, so the real gap may be much wider than r²SCAN's, as it was by 1.5 to 2 eV in our tests of three dioxides.", "With spin–orbit coupling a gap in r²SCAN is usually too narrow, so it needn't be nearer the real one than the gap without.", "r²SCAN can choose the wrong magnetic order, or give one to a crystal that really has none."], "caution": "Some of these results are doubtful; see the notes after them.", "values": {"electron_mass_mₑ": 30, "electron_masses_by_direction_mₑ": {"in the ab plane": 25, "along c": "over 50"}, "electron_density_of_states_mass_mₑ": 28, "effective_density_of_conduction_states_at_300_K_per_cm3": 3.6e+21, "conduction_bottom_at": "M", "distance_to_the_next_conduction_band_of_its_spin_eV": 0.0, "distance_to_the_conduction_bottom_of_the_other_spin_eV": 0.02, "hole_mass_mₑ": 22, "hole_masses_by_direction_mₑ": {"in the ab plane": 16, "along c": "over 50"}, "hole_density_of_states_mass_mₑ": 13, "effective_density_of_valence_states_at_300_K_per_cm3": 1.2e+21, "valence_top_at": "M", "distance_to_the_next_valence_band_of_its_spin_eV": 0.01, "distance_to_the_valence_top_of_the_other_spin_eV": 0.99}, "structure": {"cell": {"a": 6.186, "c": 7.691}, "sites": [["K", "1a", 0, 0, 0], ["K", "1b", "1/3", "2/3", 0.3106], ["K", "1c", "2/3", "1/3", 0.6702], ["Ac", "1a", 0, 0, 0.4935], ["Pu", "1b", "1/3", "2/3", 0.8409], ["Pu", "1c", "2/3", "1/3", 0.1546], ["O", "3d", 0.1829, 0.8171, 0.6922], ["O", "3d", 0.4911, 0.5089, 0.9893], ["O", "3d", 0.8218, 0.1782, 0.305]], "relaxed_in": "r²SCAN", "starting_structure": "a calculated one from the Alexandria database"}, "ground_state": {"method": "r²SCAN", "program": "dft", "energy_above_hull_meV_per_atom": 67, "magnetic_order": "ferrimagnetic"}, "notes_on_the_results": {"notes": ["Electrons, whose edge lies at M: 25.1 mₑ in the ab plane and 52 along c, with a harmonic mean of 30.3. Their density-of-states mass, that of one band with both spins which would hold as many carriers as all their valleys do, is 27.6 mₑ. At the edge's own wavevector, the next band of its spin lies 0.02 eV higher. Among the states within 0.1 eV of the edge, that vertical distance falls to zero. The other spin's edge lies about 0.02 eV higher.", "Holes, whose edge lies at M: 16.1 mₑ in the ab plane and 75 along c, with a harmonic mean of 21.9. Their density-of-states mass, that of one band with both spins which would hold as many carriers as all their valleys do, is 13.2 mₑ. At the edge's own wavevector, the next band of its spin lies 0.12 eV lower. Among the states within 0.1 eV of the edge, that vertical distance falls to about 0.01 eV. The other spin's edge lies about 0.99 eV lower.", "The gap of these bands, 0.97 eV, is well under HSE06's, 2.45, so their edges may be other states than the real ones, or have other shapes.", "The remaining notes are on the crystal's structure and ground state.", "The crystal's relaxation began in space group P-3m1 with 15 atoms in the primitive cell, and didn't keep that symmetry.", "The ground state's moments on plutonium are the spins alone, without the orbital moments that spin–orbit coupling brings. The real moments on plutonium, and their order, may be quite different, or they may vanish.", "Against the structure on which the magnetic orders were first compared, the lowest one's relaxation shifts atoms by up to 0.11 Å."], "on_the_method": {"known_error": "We have no test on magnets or on bands as narrow as its electrons' and holes', whose masses depend strongly on the functional, and whose real carriers often hop as small polarons."}}, "run_times": {"this_property": ["r²SCAN single point with band energies, 5 runs (15 atoms, 144 k-points, spin-polarised): from 42 s (bands at 32 k-points) to 2.6 min (bands at 320 k-points) on 16 vCPUs (Intel Xeon), summing to 8.3 min.", "BoltzTraP2, band interpolation and Boltzmann transport (15 atoms, 11 bands, 235 irreducible k-points): 9 s on 4 vCPUs (Intel Xeon).", "Together these used 2.2 vCPU-hours."]}}